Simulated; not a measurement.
{"formula": "Na2CuPuCl8", "space_group": "P-1", "property": "band gap", "method": {"name": "HSE06, without phonons or spin–orbit coupling", "program": "dft", "known_error": "We have no test on such magnets, and in our tests on four magnetic dioxides of actinides HSE06 missed the measured gap by 0.3 eV on average."}, "notes": ["The least direct gap is taken within one spin.", "Spin–orbit coupling, which is left out, splits a partly filled f shell, and may change this gap markedly.", "Coordinates of k are in the reciprocal axes of the conventional cell.", "The remaining notes are on the crystal's structure and ground state.", "r²SCAN binds monovalent Cu in halides too weakly against divalent Cu and the metal, by 0.3 to 0.5 eV for each Cu atom in our tests against measurement. So it makes the real CuCl, CuBr and CuI unstable, and halides with less Cu too stable.", "A partly filled 5f shell has several states in r²SCAN, and a calculation can end in one that is up to 0.1 eV per atom above the lowest, with another gap and another ranking of the magnetic orders.", "r²SCAN puts the filled 5f levels of plutonium too high and the empty ones too low, so the real gap may be much wider than r²SCAN's, as it was by 1.5 to 2 eV in our tests of three dioxides.", "r²SCAN+rVV10 can choose the wrong magnetic order, or give one to a crystal that really has none."], "caution": "The crystal's structure or ground state is in some doubt; see the notes after the results.", "structure": {"cell": {"a": 6.16, "b": 7.363, "c": 7.823, "alpha": 86.13, "beta": 87.27, "gamma": 60.13}, "sites": [["Na", "2i", 0.503, 0.4978, 0.2342], ["Cu", "1a", 0, 0, 0], ["Pu", "1b", 0, 0, 0.5], ["Cl", "2i", 0.0265, 0.2547, 0.2678], ["Cl", "2i", 0.0194, 0.2107, 0.7587], ["Cl", "2i", 0.4151, 0.7982, 0.9871], ["Cl", "2i", 0.4802, 0.7596, 0.4828]], "relaxed_in": "r²SCAN+rVV10", "starting_structure": "a calculated one from the Alexandria database"}, "values": {"band_gap_eV": 2.23, "gap_type": "indirect, but nearly direct", "valence_top_at": "zone-boundary point k = (0.5, 0, 0.5)", "conduction_bottom_at": "zone-boundary point k = (0, 0, 0.5)", "least_direct_gap_eV": 2.25, "least_direct_gap_at": "zone-boundary point k = (0.5, 0, 0.5)", "band_gap_with_spin_orbit_eV": null}, "ground_state": {"method": "r²SCAN+rVV10", "program": "dft", "energy_above_hull_meV_per_atom": 45, "band_gap_eV": 0.92, "band_gap_with_spin_orbit_eV": 1.09, "magnetic_order": "ferrimagnetic", "kind_of_order_is_decided_in_this_method": false}, "notes_on_the_results": {"notes": ["Both edges belong to the majority spin.", "HSE06 with spin–orbit coupling isn't set up here for magnets. The change that the coupling makes in r²SCAN+rVV10 would leave a gap of 2.40 eV, but what it does to this partly filled shell there needn't hold in HSE06.", "The remaining notes are on the crystal's structure and ground state.", "The crystal's relaxation moved far from the starting structure.", "The ground state's moments on plutonium are the spins alone, without the orbital moments that spin–orbit coupling brings. The real moments on plutonium, and their order, may be quite different, or they may vanish.", "The magnetic order is undecided, since the lowest states are too close to rank with confidence."]}, "run_times": {"this_property": ["HSE06 single point with band energies, 2 runs (12 atoms, 24 k-points, bands at 6 k-points, spin-polarised): 7.2 to 8.5 min each on 16 vCPUs (Intel Xeon).", "PBEsol+U single point, 2 runs (12 atoms, 8 k-points, spin-polarised): 23 to 30 s each on 4 vCPUs (Intel Xeon).", "PBEsol+U search for the lowest filling of the orbitals (12 atoms, 8 k-points, spin-polarised, light settings): 60 s on 4 vCPUs (Intel Xeon).", "Together these used 4.3 vCPU-hours."]}}